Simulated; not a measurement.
{"formula": "Al2SnSe4", "space_group": "Cccm", "property": "large polarons", "method": {"name": "r²SCAN+rVV10, by Fröhlich's model and Feynman's solution of it, from the band masses, the Born charges and the vibrations at Γ, with the response to a field in r²SCAN", "program": "dft", "known_error": "In our tests on six simple semiconductors and halides, the electrons' coupling lay within 20% of the value that follows from measurements in five (listed by Devreese, arXiv:cond-mat/0004497) and was half of it in CuCl (whose measured phonon we took from memory), and holes, edges of d or f bands and compounds of Pb, Bi or Po weren't tested."}, "notes": ["The values leave out spin–orbit coupling.", "The remaining notes are on the crystal's structure and ground state.", "The gap in r²SCAN+rVV10 is typically 20 to 30% too narrow, by our tests."], "structure": {"cell": {"a": 6.206, "b": 10.687, "c": 10.718}, "sites": [["Al", "8l", 0.0015, 0.2608, 0], ["Sn", "4a", 0, 0, 0.25], ["Se", "8k", 0.25, 0.25, 0.1713], ["Se", "8l", 0.2336, 0.9203, 0]], "relaxed_in": "r²SCAN+rVV10", "starting_structure": "a calculated one from the Alexandria database"}, "values": {"electron_frohlich_coupling": null, "electron_polaron_binding_meV": null, "electron_polaron_mass_m_e": null, "hole_frohlich_coupling": null, "hole_polaron_binding_meV": null, "hole_polaron_mass_m_e": null, "mean_longitudinal_polar_phonon_meV": null}, "ground_state": {"method": "r²SCAN+rVV10", "program": "dft", "energy_above_hull_meV_per_atom": 27, "magnetic_order": "none"}, "notes_on_the_results": {"notes": ["A vibration at Γ is imaginary, at 54i cm⁻¹, so the crystal would distort. That vibration's kinetic energy is 95% Sn. The model can't be solved with that vibration. ε∞, which doesn't depend on the vibrations, is 8.30."]}, "run_times": {"this_property": ["r²SCAN+rVV10 finite-difference Γ-point phonons with their ground state (14 atoms, 48 k-points): 2.2 min on 16 vCPUs (Intel Xeon).", "r²SCAN DFPT permittivity and Born charges with their ground state (14 atoms, 48 k-points, further k-points of its own for the field's response): 68 s on 16 vCPUs (Intel Xeon).", "r²SCAN+rVV10 single point with band energies (14 atoms, 32 k-points, bands at 56 k-points): 18 s on 16 vCPUs (Intel Xeon).", "r²SCAN+rVV10 single point with band energies, 4 runs (14 atoms, 32 k-points): from 12 s (bands at 5 k-points) to 18 s (bands at 10 k-points) on 4 vCPUs (Intel Xeon), summing to 60 s.", "Together these used 62 vCPU-minutes."]}}